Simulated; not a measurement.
{"formula": "TaCuAu4", "space_group": "P4/mmm", "property": "Bader charges", "method": {"name": "r²SCAN, with Bader's analysis of the density", "program": "our DFT code", "known_error": "In our tests on over 100 crystals, our DFT code's and VASP's mean charges of an element differed by 0.01 e in the median, and by about 0.3 e at most, in perchlorates, where our DFT code's match a calculation with all the electrons."}, "notes": ["Sites are numbered by element in the order of the structure's list, and are given only where an element's atoms differ by 0.05 e or more.", "A Bader charge is not an oxidation state: in a salt it's usually smaller, and in an alloy it also counts how the atoms share the space.", "Our own script averages the atoms' charges, and gives any maximum of the density on a bond between two like atoms of a non-metal or metalloid to those atoms.", "Electrons between the atoms, as in an electride, count as an atom's unless the density has a maximum there.", "The values leave out spin–orbit coupling."], "structure": {"cell": {"a": 2.926, "c": 11.553}, "sites": [["Ta", "1a", 0, 0, 0], ["Cu", "1d", 0.5, 0.5, 0.5], ["Au", "2g", 0, 0, 0.3542], ["Au", "2h", 0.5, 0.5, 0.1703]], "relaxed_in": "r²SCAN", "starting_structure": "a calculated one from the Alexandria database"}, "values": {"mean_charges_e": {"Ta": 1.23, "Cu": 0.39, "Au": -0.4}, "charges_of_unlike_sites_e": {"Au1": -0.24, "Au2": -0.57}, "mean_basin_volumes_Å3": {"Ta": 14.1, "Cu": 10.8, "Au": 18.5}}, "ground_state": {"method": "r²SCAN", "program": "our DFT code", "energy_above_hull_meV_per_atom": 2, "magnetic_order": "none"}, "run_times": {"this_property": ["Our DFT code, r²SCAN single point with Bader charges (6 atoms, 864 k-points): 23 s on 4 vCPUs (AMD EPYC)."]}}